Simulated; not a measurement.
{"formula": "Y3Co4B4N3", "space_group": "I4/mmm", "property": "surface energy and work function", "of": {"face": "(1 0 1)", "terminations": ["Co, with B at 0.15 Å, N at 0.36 Å and Y at 0.68 Å beneath it as cut", "Y, with Co at 0.35 Å, B at 0.50 Å, N at 0.71 Å and Y at 1.03 Å beneath it as cut"]}, "method": {"name": "r²SCAN on a slab", "program": "dft", "known_error": "In our r²SCAN tests, work functions were 0.2 eV too low on average and up to 0.7 (37 faces of 16 crystals), and five elements' mean surface energies within 21% of measurement; compounds' are untested."}, "notes": ["The slab has no spin, so any moment that Co would take up at the face is left out.", "The surface stress is rough: in our test on one face of a metal, it went from 0.8 to 1.9 N/m with the mesh and the thickness.", "The slab's two sides differ, so its energy and stress are their means, and any pair of numbers is in the order of the terminations.", "The slab is bare and stoichiometric. A learned potential (PET-OMat) chose its cut and starting positions, from which r²SCAN relaxed it, with its middle held. A reconstruction may have been missed, and no other thickness was tried."], "structure": {"cell": {"a": 3.466, "c": 25.137}, "sites": [["Y", "2a", 0, 0, 0], ["Y", "4e", 0, 0, 0.3001], ["Co", "8g", 0, 0.5, 0.1017], ["B", "4e", 0, 0, 0.1457], ["B", "4e", 0, 0, 0.4405], ["N", "2b", 0, 0, 0.5], ["N", "4e", 0, 0, 0.2061]], "relaxed_in": "r²SCAN", "starting_structure": "a calculated one, made by putting other elements into a structure from the Materials Project or the Crystallography Open Database and relaxing it with the learned potential PET-OMat", "slab": {"atoms": 42, "thickness_A": 10.3, "surface_cell": {"a": 3.47, "b": 12.81, "gamma": 97.8}}}, "values": {"mean_surface_energy_J_per_m2": 2.68, "work_function_eV": [3.84, 3.41], "mean_tensile_surface_stress_averaged_over_directions_N_per_m": 1.9, "outer_atoms_move_out_from_slab_middle_A": [{"Co": -0.13}, {"Y": -0.14}]}, "ground_state": {"method": "r²SCAN", "program": "dft", "energy_above_hull_meV_per_atom": 34, "magnetic_order": "none"}, "notes_on_the_results": {"notes": ["The cut breaks 13.6 Y–Co (3.02 to 3.09 Å), 13.6 Y–N (2.45 to 2.46 Å), 11.4 Y–Y (3.47 to 3.51 Å), 9.1 Co–B (2.03 to 2.06 Å) and 9.1 Co–Co (2.45 Å) bonds per nm², besides 18.2 Y–B (2.80 to 2.87 Å) contacts, for the two new faces together.", "Another cut of this face gives 2.57 J/m²."]}, "run_times": {"this_property": ["The learned potential PET-OMat, first guess at the structure, which DFT may not use (14 atoms): 7 s on 4 vCPUs (AMD EPYC).", "The learned potential PET-OMat, screening and relaxations of candidate slabs, 4 runs: from 2.1 min (at most 200 atoms, 1 face) to 4.6 min (at most 112 atoms, 13 faces) on 16 vCPUs, summing to 13 min.", "r²SCAN relaxation in a fixed cell, 5 runs (cell with vacuum): from 13 s (14 atoms, 121 k-points, 5 steps) to 6.2 min (112 atoms, 18 k-points, 7 steps) on 16 vCPUs (Intel Xeon), summing to 15 min.", "r²SCAN single point (14 atoms, 256 k-points, cell with vacuum): 26 s on 4 vCPUs (Intel Xeon).", "r²SCAN single point, 9 runs: from 33 s (14 atoms, 1,536 k-points) to 9.3 min (112 atoms, 32 k-points, cell with vacuum) on 16 vCPUs (Intel Xeon), summing to 26 min.", "Together these used 15 vCPU-hours.", "These runs were for 5 cuts of its faces together."]}}